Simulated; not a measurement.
{"formula": "C14H10Br2CoN2S2", "space_group": "P2/c", "property": "effective masses", "method": {"name": "r²SCAN+rVV10 without spin–orbit coupling or phonons, as the bare bands' conductivity masses, averaged over each edge's carriers at 300 K", "program": "The DFT code and BoltzTraP2 26.3.1"}, "notes": ["A carrier's mass is the harmonic mean over directions.", "The distance to the next band is the least at one k-point, among the states within 0.1 eV of the edge.", "The moments are held in their order, which a real crystal may have lost at 300 K. Another order, even of nearly the same energy, can halve or double a heavy mass.", "Values are capped at 50 mₑ. A heavier mass is only rough, and the interpolation's noise can make it far too light.", "The remaining notes are on the crystal's structure and ground state.", "Without a U, the gap in r²SCAN+rVV10 of a compound with moments on an open d shell can be several times too narrow.", "r²SCAN+rVV10 can choose the wrong magnetic order, or give one to a crystal that really has none."], "caution": "Some of these results are doubtful; see the notes after them.", "structure": {"cell": {"a": 7.593, "b": 6.947, "c": 15.485, "beta": 113.23}, "sites": [["N", "4g", 0.0936, 0.031, 0.362], ["H", "4g", 0.0672, 0.2213, 0.6949], ["H", "4g", 0.266, 0.382, 0.4181], ["H", "4g", 0.4274, 0.1301, 0.1644], ["H", "4g", 0.4237, 0.1957, 0.7975], ["H", "4g", 0.4893, 0.4499, 0.584], ["Co", "2e", 0, 0.2061, 0.25], ["C", "4g", 0.0354, 0.1458, 0.865], ["C", "4g", 0.2213, 0.09, 0.45], ["C", "4g", 0.262, 0.0522, 0.0199], ["C", "4g", 0.3027, 0.2726, 0.4722], ["C", "4g", 0.3923, 0.018, 0.1116], ["C", "4g", 0.4271, 0.3083, 0.5637], ["C", "4g", 0.4743, 0.1634, 0.6321], ["S", "4g", 0.1293, 0.2572, 0.972], ["Br", "4g", 0.2248, 0.4084, 0.2232]], "relaxed_in": "r²SCAN+rVV10", "starting_structure": "a measured one from the Crystallography Open Database"}, "values": {"electron_mass_mₑ": "over 50", "electron_masses_by_direction_mₑ": {"at 6° from c": "over 50", "at 6° from the normal to the bc plane": "over 50", "along b": "over 50"}, "electron_density_of_states_mass_mₑ": 18, "effective_density_of_conduction_states_at_300_K_per_cm3": 1.8e+21, "distance_to_the_next_conduction_band_of_its_spin_eV": 0.0, "hole_mass_mₑ": "over 50", "hole_masses_by_direction_mₑ": {"at 5° from the normal to the ab plane": 45, "at 5° from a": "over 50", "along b": "over 50"}, "hole_density_of_states_mass_mₑ": 14, "effective_density_of_valence_states_at_300_K_per_cm3": 1.4e+21, "distance_to_the_next_valence_band_of_its_spin_eV": 0.0}, "ground_state": {"method": "r²SCAN+rVV10", "program": "dft", "energy_above_hull_meV_per_atom": 250, "magnetic_order": "antiferromagnetic"}, "notes_on_the_results": {"notes": ["Electrons: 170 mₑ at 6° from c, 260 at 6° from the normal to the bc plane and 650 along b, with a harmonic mean of 270. Their density-of-states mass, with all bands and valleys, is 17.6 mₑ. At the edge's own wavevector, the next band of its spin lies 0.02 eV higher. Among the states within 0.1 eV of the edge, that vertical distance falls to zero.", "Holes: 44.8 mₑ at 5° from the normal to the ab plane, 140 at 5° from a and 160 along b, with a harmonic mean of 84. Their density-of-states mass, with all bands and valleys, is 14.3 mₑ. At the edge's own wavevector, the next band of its spin lies 0.04 eV lower. Among the states within 0.1 eV of the edge, that vertical distance falls to zero.", "The gap of these bands, 1.92 eV, is well under HSE06's, 3.90, but HSE06 can overstate the gaps of such compounds, so either may be the nearer.", "The magnetic cell is twice as large as the crystal's primitive cell. That folds the bands, so the next band can be the same one, brought from another wavevector.", "A check of the slopes at some points suggests that the interpolation makes the electrons about 10% too heavy."], "on_the_method": {"known_error": "We have no test on magnets or on crystals of molecules or on bands as narrow as its electrons' and holes', whose masses depend strongly on the functional, and whose real carriers often hop as small polarons."}}, "run_times": {"this_property": ["r²SCAN+rVV10 single point with band energies, 7 runs (124 atoms, 32 k-points, spin-polarised): from 1.7 min (bands at 1 k-point) to 15 min (bands at 160 k-points) on 16 vCPUs, summing to 51 min.", "BoltzTraP2, band interpolation and Boltzmann transport (124 atoms, 16 bands, 14 irreducible k-points): 3 s on 4 vCPUs (AMD EPYC).", "Together these used 14 vCPU-hours."]}}